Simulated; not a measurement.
{"fragment": "Ru(CO)4", "formula": "RuC4O4", "covered_by": "Cl*, 5 in the cell, or 5.1 a nm²", "face": "CsCl-type RuSi(110)", "about": "Part of a network of reactions for the thermal atomic layer deposition of RuSi on itself. The slab was cut from the crystal at rev-vdW-DF2's lattice (a = 2.931 Å), and is 6.3 Å thick, with its lowest 50% of atoms held and Ru and Si outermost. In rev-vdW-DF2 it had the lowest surface energy of 8 endings of 5 low-index faces that aren't polar, each in its smallest cell, at chemical potentials midway between those of the film's equilibria with its two neighbouring solids. In rev-vdW-DF2's tests of this slab with Cl, CO and an adatom, a finer k-mesh than the energies' moved an energy of adsorption by up to 0.03 eV (1.5%), a wider cell (where the site was the same) by 0.02 eV (1.1%), and more held layers by 0.04 eV (2.2%), where the percentages are of those energies' mean size. The film is taken to be this form of the crystal, though it may grow in another, or be amorphous.", "method": "Plane-wave PAW DFT in our DFT code. rev-vdW-DF2 made the structures and vibrations, from starts that learned potentials proposed, and r²SCAN+rVV10, optB88-vdW and RPBE are single points on those structures. optB88-vdW is close kin to rev-vdW-DF2, so their agreement shows little. RPBE has no dispersion, so it binds large fragments too weakly, to the slab and to each other. A star marks what is adsorbed. Energies are electronic, with no zero-point energy unless they say so. PET-MAD ran with D3 dispersion. The slab is Ru32Si32, with its lowest 32 atoms held, in a cell of 0.97 nm² by 22.5 Å, with a dipole correction. Its k-mesh is 2×2 shifted for structures and 3×3 for energies, which are extrapolated from a Gaussian smearing of 0.2 eV. Each energy had a search for lower electronic states. rev-vdW-DF2's also tested for a magnet, and the other methods have spin only where it found one. In a bond or a structure the slab's atoms are marked (s) and the layer's (l), and z is from the slab's highest atom under the layer alone. Atoms count as bonded within 1.22 times the sum of their covalent radii plus 0.1 Å, and hollows of different stacking aren't told apart. Wavenumbers are with the slab held still, so by the reduced mass the stretch of a bond to one of its atoms is too low, by up to about half where that atom is much the lighter. The layer is held still too, so the stretch of a heavy atom's bond to one of its light atoms can be several times too low. The layer's copies are spectators, and whatever the equation names is added to them. Every structure has that same count, which stay whole on the slab but are arranged anew, and its energy is taken against the layer alone, as its own search arranged it, which needn't be the lowest way. What is added can squeeze the spectators into the rest of a small cell, which can cost more than on a wide face at this coverage. Only a metal atom that is added, bare or in a complex, may bond to spectators, and not if one of its ligands is their like. Any other bond to one counts as another species, and so as another step. Whether such a layer would form, or last at a process's temperature, isn't tested here.", "the_layer_alone_in_rev-vdW-DF2": {"copies_by_their_bonds": {"Cl to 2 Ru and 1 Si": 3, "Cl to 1 Ru and 1 Si": 2}}, "known_errors": ["Against 9 binding energies of H, O and small molecules on Ru, Rh and Ir, derived from measurements, the mean absolute error was 0.33 eV (29% of the mean size) in rev-vdW-DF2, 0.49 (43%) in r²SCAN+rVV10, 0.33 (29%) in optB88-vdW and 0.29 (25%) in RPBE. In rev-vdW-DF2, all of them were too strong. RPBE's error is mostly that of NH₃ and two alkanes, which it binds too weakly or not at all. In rev-vdW-DF2, 7 differences between them of over 0.2 eV (0.61 on average) were 25% off, and 100% had the right sign. So rev-vdW-DF2 missed our pass mark (0.2 eV and 25%, with differences under 50% off and 85% right in sign). Trends between faces are barely tested. No measured case had a halogen, a precursor or a large ligand, or was on Mo or a compound.", "In all 26 whole reactions that were checked against tabulated enthalpies (of metal halides, carbonyls and RuO₄), all four methods put the way from the gaseous precursor to the film too far uphill, by a mean 1.6 to 1.9 eV a molecule (47% to 57% of the mean size). Their spread doesn't show this error, and how it's shared among the steps is unknown.", "That check is of clean faces. Among spectators only two values were checked, water's binding among O on Ru and CO's barrier to burning among O on Rh (with 0.44 of a layer, against the measured 0.5), and the mean absolute error was 0.18 eV (20% of the mean size) in rev-vdW-DF2, 0.33 (37%) in r²SCAN+rVV10, 0.18 (21%) in optB88-vdW and 0.27 (30%) in RPBE. These are too few for a pass.", "A lower arrangement may exist. A fragment that is no step's reactant has seldom had such a start.", "Of 161 random states and tops on covered faces, a search twice as long from another seed found one lower by over 0.1 eV for 29 (18%), by 1.12 eV at most, and only a higher one for 25. It found one for 1 of the 2 that had none.", "In 14 random cases with no spin in the narrower cells, VASP's r²SCAN+rVV10 gave the saddles' heights over their two ends within 0.008 eV of this program's on average (1.0% of their mean size), and 0.04 eV at worst."], "search": "The learned potential PET-MAD relaxed 56 starts, and then 32 changes to the lowest. The starts brought the free molecule down onto the layer or into a hole in it, or took its poses from the clean face, so a lower form may lie behind a barrier. Some were set aside, as it broke up (4 starts). Another learned potential relaxed the lowest again. DFT relaxed 5 of the proposed structures.", "reaction": "Ru(CO)4(g) → Ru(CO)4*", "its_energy_eV": {"covered": {"rev-vdW-DF2": -3.1, "r²SCAN+rVV10": -3.38, "optB88-vdW": -3.2, "RPBE": -1.2, "range": "2.18 eV, 80% of their mean size (0.28 eV without RPBE)", "signs": "agree"}, "clean": {"rev-vdW-DF2": -3.34, "r²SCAN+rVV10": -3.69, "optB88-vdW": -3.24, "RPBE": -1.85}}, "rise_from_the_clean_face_eV": {"rev-vdW-DF2": 0.24, "r²SCAN+rVV10": 0.31, "optB88-vdW": 0.04, "RPBE": 0.65, "range": "0.61 eV, 197% of their mean size (0.27 eV without RPBE)", "signs": "agree"}, "entrance": "PET-MAD pressed the molecule through the layer onto the slab and lifted it off in several ways, and DFT relaxed only the highest point of the lowest one or two, with the height of its centre held and springs that keep its bonds from stretching far, which can raise it. A point whose layer then moved by over 0.8 Å is passed over, so the easiest way in may be lower. It lay 4.0 Å from the slab, and at -0.39 eV against the free molecule in rev-vdW-DF2. So no clear barrier over the gas was seen, but the potential may hide one further in.", "in_rev-vdW-DF2": {"bonded": "Ru to 2 Ru and 2 Si; C to 1 Ru (×2)", "bonded_on_the_clean_face": "Ru to 2 Ru and 2 Si; C to 1 Ru (×2)", "bonds_to_the_slab_Å": {"Ru1–Si(s)": [2.55, 2.56], "Ru1–Ru(s)": [2.86, 2.89], "C4–Ru(s)": [2.04], "C6–Ru(s)": [2.08]}, "own_bonds_Å": {"Ru1–C2": 1.92, "C2–O3": 1.15, "Ru1–C4": 2.16, "C4–O5": 1.17, "Ru1–C6": 2.13, "C6–O7": 1.17, "Ru1–C8": 1.91, "C8–O9": 1.15}, "bader_charge_e": -0.32, "bader_charges_e": {"Ru1": 0.47, "C2": 0.98, "O3": -1.08, "C4": 0.8, "O5": -1.09, "C6": 0.79, "O7": -1.08, "C8": 0.98, "O9": -1.09}, "work_function_eV": {"the_layer_alone": 5.46, "with_it": 5.91}, "wavenumbers_cm-1": "49 50 85 87 94 99 109 114 154 191 219 303 361 369 377 401 403 438 461 463 483 533 543 1827 1848 1996 2043", "to_the_nearest_spectators_Å": ["C8–Cl(l) 3.15", "O3–Cl(l) 3.19", "O5–Cl(l) 3.19"], "structure_Å": "Ru1 0.00 0.00 1.91; C2 0.70 1.10 3.31; O3 1.05 1.69 4.23; C4 1.85 -1.12 2.00; O5 2.52 -1.46 2.90; C6 -1.78 1.16 2.07; O7 -2.41 1.56 2.98; C8 -0.59 -1.24 3.24; O9 -0.82 -1.96 4.11; Si(s) 0.88 1.36 -0.07; Si(s) -0.92 -1.23 -0.13; Ru(s) 1.73 -1.16 -0.04; Ru(s) -1.79 1.21 -0.01; Cl(l) -3.21 -2.46 1.97; Cl(l) 2.70 3.83 2.55; Cl(l) 3.08 -4.45 1.91"}, "doubts": ["Some of these results are doubtful; see the notes after them."], "notes_on_the_results": {"doubts": ["On PET-MAD 27 of 112 starts of Ru(CO)4* on the clean face broke up, so it may split as it lands. Its state is only the lowest that stayed whole."]}, "run_times": ["a search for a fragment's layers with the learned potential PET-MAD (80 atoms): 1,948 s on 16 vCPUs (AMD EPYC).", "anneals by molecular dynamics, and relaxations with a learned potential, and not DFT (69 atoms): 98 s on one shared H100.", "relaxations with a learned potential, and not DFT, 2 runs (69 to 78 atoms): 1 s each on one shared H100.", "rev-vdW-DF2 relaxation of a slab in our DFT code, 10 runs (69 to 78 atoms): 43 to 175 s each on 16 vCPUs (AMD EPYC, Intel Xeon).", "rev-vdW-DF2 single point on a slab in our DFT code, with a search for lower electronic states, 6 runs (69 to 78 atoms): 17 to 254 s each on 16 vCPUs (AMD EPYC, Intel Xeon).", "a search for a fragment's poses with the learned potential PET-MAD (73 atoms): 1,102 s on 16 vCPUs (AMD EPYC).", "a search for a fragment's poses among spectators with the learned potential PET-MAD (78 atoms): 842 s on 16 vCPUs (Intel Xeon).", "r²SCAN+rVV10 single point on a slab in our DFT code, with a search for lower electronic states, 4 runs (69 to 78 atoms): 100 to 465 s each on 16 vCPUs (AMD EPYC, Intel Xeon).", "optB88-vdW single point on a slab in our DFT code, with a search for lower electronic states, 4 runs (69 to 78 atoms): 31 to 42 s each on 16 vCPUs (AMD EPYC).", "RPBE single point on a slab in our DFT code, with a search for lower electronic states, 4 runs (69 to 78 atoms): 27 to 112 s each on 16 vCPUs (AMD EPYC, Intel Xeon).", "rev-vdW-DF2 force constants of an adsorbate by finite differences in our DFT code, 2 runs (78 atoms): 317 to 337 s each on 16 vCPUs (AMD EPYC, Intel Xeon).", "rev-vdW-DF2 relaxation with a molecule's height held in our DFT code, with the learned potential PET-MAD choosing the steps, 2 runs (78 atoms): 372 to 410 s each on 16 vCPUs (Intel Xeon)."]}